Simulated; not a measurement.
{"formula": "CsRb2HTe", "space_group": "P4/mmm", "property": "refractive index and optical absorption", "method": {"name": "r²SCAN+rVV10 by independent particles, moved to HSE06's gap, without excitons, local fields, phonons or spin–orbit coupling", "program": "dft", "known_error": "In our tests on 54 crystals with direct gaps over 1.2 eV, it missed the refractive index measured below the gap by 3% on average, while Abbe numbers were about a quarter too high, and absorption near the edge was often only half the measured."}, "notes": ["The onsets share the error of HSE06's gap. In our tests on 150 semiconductors to which it gave 1 to 4 eV, HSE06 missed the measured gap by 0.3 eV on average, and was up to about 1 eV too narrow in ionic ones.", "The remaining notes are on the crystal's structure and ground state.", "The gap in r²SCAN+rVV10 is typically 20 to 30% too narrow, by our tests.", "With spin–orbit coupling a gap in r²SCAN+rVV10 is usually too narrow, so it needn't be nearer the real one than the gap without."], "caution": "Some of these results are doubtful; see the notes after them.", "structure": {"cell": {"a": 5.614, "c": 5.734}, "sites": [["Cs", "1a", 0, 0, 0], ["Rb", "2e", 0, 0.5, 0.5], ["H", "1b", 0, 0, 0.5], ["Te", "1c", 0.5, 0.5, 0]], "relaxed_in": "r²SCAN+rVV10", "starting_structure": "a calculated one from the Alexandria database"}, "values": {"refractive_index_at_long_wavelengths": 1.97, "electronic_permittivity": 3.88, "refractive_index_at_589_nm": 2.09, "refractive_index_at_589_nm_by_polarisation": {"across c": 2.08, "along c": 2.1}, "birefringence_at_long_wavelengths": 0.018, "birefringence_at_589_nm": 0.027, "abbe_number": 10, "onset_of_direct_absorption_at_1_per_μm_eV": 3.28, "onset_above_band_gap_eV": 0.19, "onset_of_direct_absorption_at_10_per_μm_eV": 3.57, "direct_absorption_at_589_nm_per_μm": 0, "efficiency_of_an_ideal_solar_cell_0.5_μm_thick_by_direct_absorption_percent": 2.2}, "ground_state": {"method": "r²SCAN+rVV10", "program": "dft", "energy_above_hull_meV_per_atom": 17, "magnetic_order": "none"}, "notes_on_the_results": {"notes": ["Every transition is moved up by 0.35 eV, which makes the least direct gap 3.27 eV, as in HSE06. The band gap in HSE06 is 3.10 eV, and without phonons nothing is absorbed between the two.", "The transition across r²SCAN+rVV10's least direct gap, at Γ, is allowed: its Kane energy 2|p|²/m is 2.66 eV, as a mean over polarisations (4.0 across c and 0.00 along c). That is summed over the 2 transitions within about 0.03 eV of the lowest. Another strong transition lies only 0.04 eV higher, and isn't counted.", "The polarisations' onsets lie close together: their spread, from where one reaches 1 per μm to where all do, is 0.01 eV.", "Up to 10 eV, the mean ε₂, smoothed by 0.1 eV, has peaks of 6.6 at 4.6 eV, 4.5 at 5.8 eV and 3.3 at 7.4 eV.", "Sunlight (AM1.5G) offers 1.4 mA/cm² above the band gap of 3.10 eV, of which a film 500 nm thick on a mirror, with no reflection at its front, absorbs 0.9 by direct transitions. With only the radiative loss of a perfect absorber with that gap, a film's efficiency would be 2.2%.", "Spin–orbit coupling, which is left out, narrows the least direct gap by 0.26 eV, and may move the onsets by as much."]}, "run_times": {"this_property": ["HSE06 single point with band energies (5 atoms, 54 k-points, bands at 4 k-points): 10 s on 16 vCPUs (Intel Xeon).", "r²SCAN+rVV10 single point with independent-particle optics (5 atoms, 5×5×5 k-mesh, 54 bands, k·p interpolation between the k-points): 28 s on 4 vCPUs (Intel Xeon).", "r²SCAN+rVV10 single point with independent-particle optics (5 atoms, 5×5×5 k-mesh, 1 k-point for the optics, 13 empty bands): 8 s on 4 vCPUs (Intel Xeon).", "Together these used 5.1 vCPU-minutes."]}}